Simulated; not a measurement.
{"material": "amorphous Sb₂₉Ge₂₀Si₂₀Te₃₁", "nominal_atomic_percent": {"Ge": 20.0, "Sb": 29.0, "Si": 20.0, "Te": 31.0}, "how_its_cells_were_made": "A learned potential (a NEP) cooled 6 melts of about 99 atoms (starting temperature 1200 K) at 0.7 K/ps, under 0.3 GPa, and another, PET-MAD, annealed them. VASP, in r²SCAN+rVV10 without spin, then relaxed each glass's atoms and volume at 0 K. The melts were cooled under a load, which was chosen to bring six trial glasses near their measured densities. So fast a quench leaves more disorder than a real glass has, and the composition may really crystallise or unmix.", "cell": "Number 2 of 6. One cell's values scatter about the glass's.", "atoms_in_the_cell": {"Ge": 20, "Sb": 28, "Si": 20, "Te": 30}, "structure": {"method": "A learned potential's quench, last relaxed in r²SCAN+rVV10 by our DFT code.", "cubic_cell_side_angstrom": 14.33, "positions_angstrom": {"Ge": [[4.68, 7.82, 11.75], [10.47, 2.21, 2.61], [0.69, 5.25, 6.92], [4.02, 11.98, 5.64], [8.55, 8.04, 0.3], [13.01, 0.55, 0.33], [12.1, 12.74, 8.73], [5.17, 0.11, 3.05], [2.16, 1.13, 5.24], [6.42, 11.42, 5.66], [12.29, 0.69, 5.92], [5.28, 6.55, 6.85], [5.91, 10.08, 2.25], [1.48, 13.91, 3.45], [2.72, 1.86, 9.26], [11.11, 6.63, 12.21], [7.73, 9.37, 8.84], [3.54, 12.62, 3.38], [7.1, 4.44, 13.01], [7.61, 11.73, 1.65]], "Sb": [[14.03, 9.64, 2.62], [7.46, 5.84, 10.82], [5.2, 8.24, 9.07], [4.96, 3.44, 9.34], [3.3, 14.04, 7.28], [7.23, 13.05, 13.72], [3.6, 5.21, 11.31], [1.29, 0.28, 0.89], [13.15, 9.21, 14.19], [13.24, 8.9, 7.15], [9.84, 10.44, 0.9], [9.45, 4.19, 9.41], [12.73, 0.29, 11.99], [1.28, 3.73, 12.26], [9.96, 0.79, 12.55], [4.51, 2.39, 4.53], [7.51, 11.97, 8.07], [11.65, 4.58, 4.48], [4.81, 13.89, 0.47], [9.19, 1.29, 9.76], [12.43, 11.86, 11.32], [3.44, 11.33, 13.56], [13.19, 7.61, 4.54], [12.24, 6.49, 0.32], [11.04, 12.47, 4.66], [13.96, 12.09, 4.19], [11.67, 4.27, 11.16], [7.05, 9.1, 4.44]], "Si": [[6.25, 8.6, 0.46], [0.42, 10.98, 6.43], [1.18, 6.58, 4.87], [4.92, 7.69, 4.76], [4.64, 6.89, 0.75], [9.76, 6.19, 1.25], [10.66, 3.18, 13.28], [8.88, 7.53, 12.28], [2.27, 9.19, 2.63], [2.64, 10.19, 6.4], [9.35, 9.22, 10.73], [2.7, 8.4, 4.81], [2.34, 7.32, 1.21], [8.94, 4.18, 0.22], [3.49, 10.17, 8.65], [3.7, 10.84, 1.82], [4.86, 5.04, 13.62], [4.4, 1.52, 13.23], [2.67, 9.13, 12.32], [1.1, 7.98, 13.63]], "Te": [[0.28, 6.4, 11.85], [5.84, 1.14, 6.68], [7.55, 5.4, 6.89], [1.62, 10.43, 10.38], [11.83, 1.17, 8.63], [11.74, 8.38, 10.3], [1.37, 5.39, 2.56], [10.53, 10.89, 7.16], [11.04, 13.93, 1.85], [4.97, 12.15, 9.42], [7.51, 13.26, 3.92], [2.61, 0.64, 11.67], [3.71, 3.24, 0.64], [5.52, 5.92, 2.99], [9.33, 6.03, 3.72], [1.15, 7.53, 8.26], [0.0, 2.51, 5.78], [6.29, 10.22, 12.76], [0.4, 12.99, 7.98], [10.05, 2.2, 5.32], [3.55, 4.63, 7.04], [0.73, 12.07, 14.26], [10.45, 9.86, 3.6], [12.8, 3.16, 0.4], [9.08, 8.07, 7.03], [0.54, 3.37, 9.58], [7.93, 2.41, 1.71], [6.47, 2.1, 11.89], [12.1, 5.42, 7.1], [9.6, 11.62, 11.56]]}}, "density": {"method": "The volume that VASP's r²SCAN+rVV10 gave after the learned potential's quench.", "known_error": "It was about 4% under the measured density in 32 chalcogenide glasses and films.", "g_per_cm3": 5.22}, "thermal_conductivity": {"method": "Calculated by the harmonic theory of Allen and Feldman, in r²SCAN+rVV10 without spin, by our plane-wave PAW DFT code. That relaxed the cell's atoms again at its volume, to 0.003 eV/Å, and found its force constants by perturbation theory, at 300 eV and Γ. They were interpolated to 4×4×4 wavevectors. The long-ranged forces of the Born charges are left out in this cell, where the filled and empty levels at that k-point, which may be a defect's, lie within 0.5 eV, and the levels there are smeared by 0.05 eV. A mode's diffusivity sums its couplings to the others by the heat flux, and we gave that sum's delta function a Gaussian's standard deviation of 0.4 meV, which is four spacings of the lower half of the modes. The modes have Bose–Einstein statistics, and the structure is frozen at every temperature. Anharmonicity, the long free paths of sound waves, any electrons' heat and a film's interfaces are left out.", "known_error": "It usually reads low, and it failed its check on changes. For about 35 chalcogenide glasses and films at room temperature, it gave a median of about 0.75 of the measured value, and 0.6 to 1.15 for eight in ten. Most bulk selenides read about 0.7, as did Ge₂Sb₂Te₅, the best-measured film, while one laboratory's films and two Te-rich glasses mostly read high. It followed the changes among bulk Ge–Ga–Se glasses, but among like tellurides it did worse than assuming none. Other temperatures are unchecked, and many such glasses soften or crystallise below 600 K.", "at_300_k_w_per_m_k": 0.147, "along_x_y_and_z_at_300_k_w_per_m_k": [0.142, 0.149, 0.15], "by_temperature_w_per_m_k": {"100 K": 0.136, "150 K": 0.142, "200 K": 0.145, "250 K": 0.146, "300 K": 0.147, "400 K": 0.148, "500 K": 0.148, "600 K": 0.148}}, "run_times": ["r²SCAN+rVV10 relaxation, perturbation theory and Allen–Feldman sums in our DFT code (98 atoms): 808 s on 16 vCPUs (AMD EPYC)."]}